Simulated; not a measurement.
{"formula": "BaAg2CrSe4", "space_group": "I222", "property": "magnetic ground state among collinear orders", "method": {"name": "r²SCAN+rVV10", "program": "dft", "known_error": "On metals of V to Ni other than oxides and halides in our tests, it told rightly whether a magnet has a net moment or is an antiferromagnet in 82 of 96, made strong magnets' net moments 14% too large on average, and gave moments to 13 of 22 that have no magnetic order. Its competing phases and elements may have used any of our builds. Put on one zero, their energies agreed within 0.13 meV per atom in nine of ten, but about one magnetic run in fifty ended in another state."}, "notes": ["The moments are spins alone, and a site's is that within a sphere whose radius is about 0.4 of its atom's shortest bond.", "The polarisation is averaged over about 0.1 eV.", "Moments that are too large can reverse the polarisation's sign, as they do in iron.", "In our tests, without rVV10, r²SCAN made most magnetic metals' net moments too large, a few by over half. A weak moment can be several times too large, and even a large one may not be real.", "Without a U, r²SCAN+rVV10 can turn an insulating sulfide or selenide with moments into a metal, as r²SCAN did GaV₄S₈ in our tests, though most such metals had no gap in HSE06 either."], "caution": "Some of these results are doubtful; see the notes after them.", "structure": {"cell": {"a": 6.793, "b": 7.345, "c": 8.27}, "sites": [["Ag", "4i", 0, 0, 0.3236], ["Ba", "2b", 0.5, 0, 0], ["Cr", "2d", 0, 0.5, 0], ["Se", "8k", 0.1865, 0.3054, 0.1619]], "relaxed_in": "r²SCAN+rVV10", "starting_structure": "a calculated one from the Open Quantum Materials Database"}, "values": {"magnetic_order": "ferromagnetic", "kind_of_order_is_decided_in_this_method": true, "net_moment_μB_per_formula_unit": 2.04, "magnetisation_T": 0.12, "site_moments_μB": {"Cr": 2.23, "Se": -0.07}, "list_of_orders": [{"order": "parallel spins", "energy_meV_per_magnetic_atom": 0}, {"order": "spins opposed in half of the Cr–Cr pairs at 6.49 Å, all at 6.79 Å and none at 7.35 Å", "energy_meV_per_magnetic_atom": 4.8}, {"order": "spins opposed in half of the Cr–Cr pairs at 6.49 Å, all at 6.79 Å and all at 7.35 Å", "energy_meV_per_magnetic_atom": 6.3}, {"order": "spins opposed in half of the Cr–Cr pairs at 6.49 Å, none at 6.79 Å and all at 7.35 Å", "energy_meV_per_magnetic_atom": 7.4}, {"order": "spins opposed in all of the Cr–Cr pairs at 6.49 Å, none at 6.79 Å and none at 7.35 Å", "energy_meV_per_magnetic_atom": 10.7}]}, "ground_state": {"method": "r²SCAN+rVV10", "program": "dft", "energy_above_hull_meV_per_atom": 103}, "notes_on_the_results": {"notes": ["By their coarse meshes of k-points, the list's energies can be several meV off.", "This is the lowest state found from seven collinear starts. The list's distances and energies, per Cr, are from rougher runs with fewer k-points, on the structure relaxed from parallel spins. With the full k-points, and relaxed only where that promised a gain, the best other state lies 5.0 meV per Cr higher. The list leaves out further states, from +8.0 up.", "It isn't a half-metal: the minority spin has a gap of 0.83 eV, but the Fermi level lies 0.30 eV below it."]}}